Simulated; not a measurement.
{"formula": "SrBi2Ta2O9", "space_group": "Cmc2_1", "property": "refractive index and optical absorption", "method": {"name": "r²SCAN+rVV10 by independent particles, moved to HSE06's gap, without excitons, local fields, phonons or spin–orbit coupling", "program": "dft", "known_error": "In our tests on 54 crystals with direct gaps over 1.2 eV, it missed the refractive index measured below the gap by 3% on average, while Abbe numbers were about a quarter too high, and absorption near the edge was often only half the measured."}, "notes": ["Local fields would lower the index and the absorption most for light polarised perpendicular to its layers. In our tests on four layered semiconductors, that index less the one within the layers was 0.2 to 0.6 too high, so a large birefringence may be half the real one, and a small one many times too small or of the wrong sign. If p, d or f levels of Bi form a band edge, spin–orbit coupling mixes them, which can brighten a weak or forbidden transition, though not one that parity forbids, and can shrink the spread between polarisations.", "The onsets share the error of HSE06's gap. In our tests on 25 oxides of early transition metals to which it gave 2 to 4 eV, HSE06 missed the measured gap, mostly an edge of absorption, by 0.4 eV on average, and was usually too wide.", "Coordinates of k are in the reciprocal axes of the conventional cell.", "The remaining notes are on the crystal's structure and ground state.", "A crystal with this formula and space group has been made, but this one began from another, predicted structure, and needn't have the same arrangement of atoms.", "Without spin–orbit coupling, a wide gap in r²SCAN+rVV10 of an oxide of Bi is typically within about 10% of the measured edge of absorption.", "With spin–orbit coupling a gap in r²SCAN+rVV10 is usually too narrow, so it needn't be nearer the real one than the gap without."], "caution": "Some of these results are doubtful; see the notes after them.", "structure": {"cell": {"a": 30, "b": 5.529, "c": 5.512}, "sites": [["Sr", "4a", 0, 0.2452, 0], ["Bi", "8b", 0.1978, 0.2712, 0.564], ["Ta", "8b", 0.0691, 0.2536, 0.5001], ["O", "4a", 0, 0.2089, 0.5018], ["O", "8b", 0.0556, 0.5009, 0.7503], ["O", "8b", 0.0685, -0.0011, 0.2522], ["O", "8b", 0.131, 0.324, 0.5017], ["O", "8b", 0.2154, 0.39, 0.2151]], "relaxed_in": "r²SCAN+rVV10", "starting_structure": "a calculated one from the Materials Project"}, "values": {"refractive_index_at_long_wavelengths": 2.07, "electronic_permittivity": 4.28, "refractive_index_at_589_nm": 2.13, "refractive_index_at_589_nm_by_polarisation": {"along a": 2.15, "along b": 2.11, "along c": 2.14}, "birefringence_at_long_wavelengths": 0.033, "birefringence_at_589_nm": 0.035, "abbe_number": 23, "onset_of_direct_absorption_at_1_per_μm_eV": 4.19, "onset_above_band_gap_eV": 0.61, "onset_of_direct_absorption_at_10_per_μm_eV": 4.51, "direct_absorption_at_589_nm_per_μm": 0, "efficiency_of_an_ideal_solar_cell_0.5_μm_thick_by_direct_absorption_percent": 0.3}, "measured": ["Measured: electronic permittivity 5.3.", "Measured on SrBi2Ta2O9 (Cmc21): refractive index 2.25 (film, at 1064 nm)."], "ground_state": {"method": "r²SCAN+rVV10", "program": "dft", "energy_above_hull_meV_per_atom": 120, "magnetic_order": "none"}, "notes_on_the_results": {"notes": ["Every transition is moved up by 0.92 eV, which makes the least direct gap 3.63 eV, as in HSE06. The band gap in HSE06 is 3.58 eV, and without phonons nothing is absorbed between the two.", "The transition across r²SCAN+rVV10's least direct gap, at a point near k = (0, 0.44, 0.36), is forbidden or nearly so: its Kane energy 2|p|²/m is under 0.01 eV. The first transition at that point whose mean Kane energy is 1 eV or more lies 2.32 eV higher.", "Direct absorption that is under 1 per μm, but can still matter in a thick piece, begins at the least direct gap of 3.63 eV.", "Some polarisation reaches 1 per μm at 3.66 eV, and at 4.21 eV all of them do, a spread of 0.55 eV. By axis, it is first reached at 3.66 eV along a, 4.21 eV along b and 4.03 eV along c. In between, the strongest absorption falls back to 1.0 per μm, at 4.03 eV.", "Up to 11 eV, the mean ε₂, smoothed by 0.1 eV, has peaks of 5.9 at 6.2 eV and 6.0 at 7.3 eV.", "Spin–orbit coupling, which is left out, narrows the least direct gap by 0.29 eV, and may move the onsets by as much.", "The remaining notes are on the crystal's structure and ground state.", "The crystal's relaxation moved far from the starting structure.", "The crystal lies 120 meV per atom above another structure of this formula, a measured one (COD 1525918) in space group Cmc2_1 too but with its atoms arranged differently."]}, "run_times": {"this_property": ["HSE06 single point with band energies (28 atoms, 20 k-points, bands at 6 k-points): 95 s on 16 vCPUs (AMD EPYC).", "r²SCAN+rVV10 single point with independent-particle optics, 2 runs (28 atoms, 48 k-points): 39 s (1 k-point for the optics, 77 empty bands) and 5.5 min (123 empty bands, k·p interpolation between the k-points) on 16 vCPUs (AMD EPYC).", "Together these used 2.1 vCPU-hours."]}}